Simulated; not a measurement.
{"formula": "MgAl2S4", "space_group": "Pnma", "property": "electric field gradients and quadrupole couplings", "method": {"name": "r²SCAN", "program": "our DFT code", "known_error": "In our tests on 74 crystals, 83 quadrupole couplings of various elements lay typically 10% from the measured ones, and within 25% four times in five, though small ones can be far off."}, "notes": ["The gradients are for atoms at rest. Vzz is the tensor's principal value of largest size. A coupling is the size of eQVzz/h, for the isotope's tabulated quadrupole moment Q (Stone, IAEA, INDC(NDS)-0833, 2021). A site's number counts its element's sites in the structure's order.", "The remaining notes are on the crystal's structure and ground state.", "The gap in r²SCAN is typically 20 to 30% too narrow, by our tests."], "caution": "Some of these results are doubtful; see the notes after them.", "values": {"sites": {"Mg": {"Vzz_1e21_V_per_m2": -0.116, "asymmetry": 0.92, "isotope": "25Mg", "quadrupole_coupling_size_MHz": 0.557, "highest_NQR_line_MHz": 0.149}, "Al1": {"Vzz_1e21_V_per_m2": -0.52, "asymmetry": 0.95, "Vzz_axis": "towards a neighbouring S", "isotope": "27Al", "quadrupole_coupling_size_MHz": 1.83, "highest_NQR_line_MHz": 0.488}, "Al2": {"Vzz_1e21_V_per_m2": 0.96, "asymmetry": 0.37, "Vzz_axis": "at 71° to its shortest bond (to S)", "isotope": "27Al", "quadrupole_coupling_size_MHz": 3.41, "highest_NQR_line_MHz": 0.998}, "S1": {"Vzz_1e21_V_per_m2": -0.92, "asymmetry": 0.21, "isotope": "33S", "quadrupole_coupling_size_MHz": 1.55, "highest_NQR_line_MHz": 0.779}, "S2": {"Vzz_1e21_V_per_m2": -5.41, "asymmetry": 0.89, "isotope": "33S", "quadrupole_coupling_size_MHz": 9.07, "highest_NQR_line_MHz": 5.1}, "S3": {"Vzz_1e21_V_per_m2": -3.96, "asymmetry": 0.45, "isotope": "33S", "quadrupole_coupling_size_MHz": 6.65, "highest_NQR_line_MHz": 3.43}}}, "structure": {"cell": {"a": 12.549, "b": 7.232, "c": 5.926}, "sites": [["Mg", "4c", 0.2344, 0.25, 0.4975], ["Al", "4a", 0, 0, 0], ["Al", "4c", 0.4147, 0.25, 0.9099], ["S", "4c", 0.0738, 0.25, 0.7711], ["S", "4c", 0.4159, 0.25, 0.2866], ["S", "8d", 0.1581, 0.5047, 0.2393]], "relaxed_in": "r²SCAN", "starting_structure": "a measured one from the Crystallography Open Database"}, "ground_state": {"method": "r²SCAN", "program": "our DFT code", "energy_above_hull_meV_per_atom": 0, "magnetic_order": "none"}, "notes_on_the_results": {"notes": ["By Löwdin's projections, Al1's p orbital along the axis of Vzz holds 0.57 electrons, and the two across it 0.55 each on average; Al2's p orbital along the axis of Vzz holds 0.52 electrons, and the two across it 0.55 each on average. These counts move charge from anions to cations, so they compare only between sites with like neighbours, and to about 0.03 electron. So small an imbalance says little about the gradient.", "Where the asymmetry is near 1, Vzz's sign and axis say little.", "The remaining notes are on the crystal's structure and ground state.", "Only estimates put some other structures of this formula higher, so one may still be lower. They rest on stored DFT results in ABINIT's r²SCAN, shifted by a fit to the scale of our DFT code's r²SCAN. Only the shift depends on structures that a learned potential relaxed."]}, "run_times": {"this_property": ["Our DFT code, r²SCAN single point with electric field gradients (28 atoms, 105 k-points): 5 s on 16 vCPUs (AMD EPYC).", "Our DFT code, r²SCAN single point (28 atoms, 105 k-points): 13 s on 16 vCPUs (Intel Xeon).", "Together these used 4.8 vCPU-minutes."]}}